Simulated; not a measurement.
{"title": "Infrared bands before and after a step. Inhibitor's displacement, on α-cristobalite SiO₂(101) with 4.9 single silanols per nm²: first SiMe₃(NMe₂) binds at O–H and loses NMe₂ as HNMe₂; and in this step [AlMe₂(OiPr)]₂ displaces the grafted silyl group, which leaves with Me", "sort": "inhibitor's displacement", "process": "Steps of this sort occur in area-selective deposition. These molecules and this surface are one of many combinations that were calculated for comparison, and need not be a working process.", "equation": "O–SiMe₃* + [AlMe₂(OiPr)]₂ → O–Al₂Me₃(OiPr)₂* + SiMe₄", "notation": "A star marks what is bound to the surface. The atoms before a grafted atom count the surface's hydrogens that its ligands have taken, and it may be bonded to more. Me is methyl, NMe₂ is dimethylamido and OiPr is isopropoxo.", "surface": "α-cristobalite SiO₂(101) with 4.9 single silanols per nm², carrying the product of O–H* + SiMe₃(NMe₂) → O–SiMe₃* + HNMe₂. Its Si atom is bonded to one O of the face's own", "molecules": ["SiMe₃(NMe₂), (dimethylamino)trimethylsilane (DMATMS)", "[AlMe₂(OiPr)]₂, isopropoxodimethylaluminium dimer"], "series": [{"series": "on several surfaces: first SiMe₃(NMe₂) binds at X–H and loses NMe₂ as HNMe₂; and in this step [AlMe₂(OiPr)]₂ displaces the grafted silyl group, which leaves with Me", "what_changes": "the surface", "here": "α-cristobalite SiO₂(101) with 4.9 single silanols per nm²"}, {"series": "on α-cristobalite SiO₂(101) with 4.9 single silanols per nm²: first SiMe₃(NMe₂) binds at O–H and loses NMe₂ as HNMe₂; and in this step a precursor of Al displaces the grafted silyl group, which leaves with Me", "what_changes": "the rest of the precursor", "here": "[AlMe₂(OiPr)]₂"}], "method": {"structures": "The slab was cut from the bulk crystal, with two sheets of tetrahedra. Its lowest layers are held at the bulk's places, and their cut bonds are capped with H. Its top was annealed with the learned potential PET-MAD-S 1.6, and r²SCAN+rVV10 then chose among several forms. The cell has r²SCAN+rVV10's own lattice constants. A learned potential (or in a few steps a rule) proposed the step's product, and r²SCAN+rVV10 in our DFT code relaxed it and the surface before the step. Lower forms may exist. The periodic cell is 12.86 by 12.86 Å at 99°, with about 10 Å of vacuum along z. For this record each method relaxed all but the 40 held atoms again, in that same cell, by our quasi-Newton optimiser on VASP's forces, to 0.015 eV/Å unless a doubt says otherwise.", "dft": "Plane-wave PAW DFT in VASP 6.6.1, with a cutoff of 520 eV, the Γ point alone, Gaussian smearing of 0.01 eV, a dipole correction, and no spin unless a note says so. A value is r²SCAN+rVV10's unless it names another method.", "vibrations": "Each method's force constants are from central differences of its forces, at ±0.03 Å, or ±0.015 Å for an H on C, N, O, F or another H. Only the atoms whose positions are listed move: the added and the reacting groups, some other groups whose bond to H the step stretches, shortens or turns, and some of the atoms that hold them. The others are held in place, and atoms that a translation of the slab relates share their constants.", "bands": "A band gathers nearby modes with one assignment, and gives their summed intensity and their mean wavenumber, weighted by the intensities of r²SCAN+rVV10's modes. Another method's modes, and those with every moving H replaced by D, are matched by overlap, and left out where that is poor. Modes under 300 cm⁻¹ aren't given, nor the slab's own, nor most that are dark because like groups move out of phase. A band's coupling is the kinetic energy that the held neighbours would have as free masses, as a share of its own. It's stated from 4%, where the band is less sure, and the band is left out from 8%, or from 30% for a ligand's own motion. Some that are given still lie among the slab's own phonons, and would mix with them.", "assignments": "Our code makes the assignments, by each bond's share of the potential energy and the bends' kinetic energies. Shares are rough for bends, and for bonds in a ring or a bridge, so a name with a share under half is unsure too. “On” lists a group's bonded neighbours, and a dash says nothing of a bond's order. Symmetric and antisymmetric compare a bridge's bonds to like atoms, and otherwise the like bonds of the atom that is named first. A skeletal bend changes the directions of the named atom's bonds to heavy atoms. Its share is scaled down above 1100 cm⁻¹, where such motion is mostly recoil. A group is called hydrogen-bonded if its H points towards a C, N, O or F within 2.2 Å, and weakly so within 2.6 Å. Those limits are 2.3 and 2.9 Å for a heavier chalcogen or halogen, and 1.8 and 2.05 Å for a hydride. A force constant is the Cartesian one between the bond's two atoms, along the bond, and not a valence one.", "intensities": "An intensity is the usual double-harmonic one, per mole of cells, for only the named directions of the field. The normal one is from the slope of the whole cell's dipole, so it includes the slab's screening, and is that for a field in the vacuum. That slope is found from the forces in fields of ±0.1 V/Å in PBEsol, and otherwise from the displacements. The in-plane one sums both directions, from PBEsol's Born charges by perturbation theory, with no dipole correction. These are rough on so few k-points, and what their sum misses zero by is taken off the slab's own heavy atoms. ", "anharmonicity": "“With anharmonicity” is an estimate for stretches of H, which takes each bond as a Morse oscillator whose exponent is from DFT's forces at ±0.06 Å, with one exponent for all of a carbon's H. It's rough for hydrogen-bonded groups."}, "known_errors": ["Against 27 measured bands of groups on oxides and nitrides, mostly as powders or films, r²SCAN+rVV10's wavenumbers (with anharmonicity for stretches of H, and otherwise harmonic) are a median 1.5% off, or 27 cm⁻¹, with 11 too high. 25 are within 6%, and the worst is 9% off. Of 24 differences of 20 cm⁻¹ or more between like bands, 19 have the right sign, and their median error is 60%. 2 more measured bands couldn't be matched with a calculated one. 1 hadn't finished, and couldn't turn the verdict. That missed our marks, which were a median of 2.5%, nine in ten within 6%, four signs in five, and differences to 50%.", "Intensities weren't checked on surfaces. In 21 measured bands of 8 small gases, r²SCAN+rVV10's are a median 18% off, and lie between 0.7 and 1.6 times the measured ones, which are themselves unsure by 10 to 20%.", "On 10 structures, letting one more shell of atoms move moved the bands above 1200 cm⁻¹ by a median of under 0.1% (at most 0.9%), and moved or split the lower ones by a median 0.7% (at most 7.4%). The former's intensities of over 10 km/mol changed by a median of under 1% (at most 87%).", "On 10 structures, a cutoff of 800 eV with finer grids (or on a metal a finer k-mesh and semicore shells) moved the bands above 1200 cm⁻¹ by a median 0.4% (at most 0.9%), and moved or split the lower ones by a median 0.2% (at most 2.1%). The former's intensities of over 10 km/mol changed by a median 3% (at most 25%).", "Wavenumbers are unscaled, and are for this one structure at rest, with its periodic images moving in phase. Overtones, Fermi resonances, line widths, temperature, other conformers and sites, and coupling to groups that are held are all left out."], "before_the_step": {"moving_atoms": "Si₆C₃H₁₃O₅", "modes_given": "38 of 81", "bands": [{"assignment": "O–H stretch of OH on Si", "at": "O105 O107", "modes": 2, "harmonic_per_cm": {"r²SCAN+rVV10": 3781, "rev-vdW-DF2": 3643, "PBEsol": 3618}, "with_anharmonicity_per_cm": 3592, "harmonic_with_D_per_cm": 2754, "bond_Å": {"r²SCAN+rVV10": 0.963, "rev-vdW-DF2": 0.975, "PBEsol": 0.977}, "force_constant_eV_per_Å2": 49.0}, {"assignment": "O–H stretch of weakly hydrogen-bonded OH on Si", "at": "O104 O106", "modes": 2, "harmonic_per_cm": {"r²SCAN+rVV10": 3749, "rev-vdW-DF2": 3606, "PBEsol": 3570}, "range_per_cm": [3742, 3760], "with_anharmonicity_per_cm": 3555, "harmonic_with_D_per_cm": 2731, "bond_Å": {"r²SCAN+rVV10": 0.965, "rev-vdW-DF2": 0.976, "PBEsol": 0.979}, "force_constant_eV_per_Å2": 48.6, "hydrogen_bond": "2.42 Å from H to O"}, {"assignment": "antisymmetric C–H stretch of CH₃ on Si", "at": "C113 C117 C121", "modes": 6, "harmonic_per_cm": {"r²SCAN+rVV10": 3094, "rev-vdW-DF2": 3010, "PBEsol": 3036}, "range_per_cm": [3089, 3098], "by_field_per_cm": {"normal": 3097, "in_plane": 3091}, "with_anharmonicity_per_cm": 2968, "harmonic_with_D_per_cm": 2288, "normal_intensity_km_per_mol": {"r²SCAN+rVV10": 17, "rev-vdW-DF2": 14, "PBEsol": 7.8}, "in_plane_intensity_km_per_mol": {"PBEsol": 15}, "bond_Å": {"r²SCAN+rVV10": 1.095, "rev-vdW-DF2": 1.103, "PBEsol": 1.104}, "force_constant_eV_per_Å2": 30.0}, {"assignment": "symmetric C–H stretch of CH₃ on Si", "at": "C113 C117 C121", "modes": 3, "harmonic_per_cm": {"r²SCAN+rVV10": 3008, "rev-vdW-DF2": 2931, "PBEsol": 2945}, "with_anharmonicity_per_cm": 2882, "harmonic_with_D_per_cm": 2162, "normal_intensity_km_per_mol": {"r²SCAN+rVV10": 2.2, "rev-vdW-DF2": 2.5, "PBEsol": 1.6}, "in_plane_intensity_km_per_mol": {"PBEsol": 6.9}, "bond_Å": {"r²SCAN+rVV10": 1.095, "rev-vdW-DF2": 1.103, "PBEsol": 1.104}, "force_constant_eV_per_Å2": 30.0}, {"assignment": "antisymmetric deformation of CH₃ on Si", "at": "C113 C117 C121", "modes": 6, "harmonic_per_cm": {"r²SCAN+rVV10": 1455, "rev-vdW-DF2": 1414, "PBEsol": 1388}, "range_per_cm": [1434, 1465], "by_field_per_cm": {"normal": 1460, "in_plane": 1449}, "harmonic_with_D_per_cm": 1049, "normal_intensity_km_per_mol": {"r²SCAN+rVV10": 9.5, "rev-vdW-DF2": 9.2, "PBEsol": 11}, "in_plane_intensity_km_per_mol": {"PBEsol": 6.7}}, {"assignment": "umbrella of CH₃ on Si", "at": "C113 C117 C121", "modes": 3, "harmonic_per_cm": {"r²SCAN+rVV10": 1272, "rev-vdW-DF2": 1243, "PBEsol": 1216}, "range_per_cm": [1268, 1279], "harmonic_with_D_per_cm": 1013, "normal_intensity_km_per_mol": {"r²SCAN+rVV10": 19, "rev-vdW-DF2": 17, "PBEsol": 20}, "in_plane_intensity_km_per_mol": {"PBEsol": 100}}, {"assignment": "antisymmetric Si–O stretch of O on two Si", "at": "O98", "modes": 1, "harmonic_per_cm": {"r²SCAN+rVV10": 1085, "rev-vdW-DF2": 1042, "PBEsol": 1056}, "harmonic_with_D_per_cm": 1085, "bond_Å": {"r²SCAN+rVV10": 1.626, "rev-vdW-DF2": 1.64, "PBEsol": 1.637}, "force_constant_eV_per_Å2": 25.6}, {"assignment": "bend of OH on Si", "at": "O106", "share_percent": 44, "mixed_with": "Si–O stretch of OH on Si (35%); motion of the slab's own bonds (21%)", "modes": 1, "harmonic_per_cm": {"r²SCAN+rVV10": 966, "rev-vdW-DF2": 951, "PBEsol": 966}, "normal_intensity_km_per_mol": {"r²SCAN+rVV10": 0.4, "rev-vdW-DF2": 5.3, "PBEsol": 12}}, {"assignment": "Si–O stretch of OH on Si", "at": "O104 O105 O107", "share_percent": 54, "mixed_with": "motion of the slab's own bonds (23%); bend of OH on Si (22%)", "modes": 3, "harmonic_per_cm": {"r²SCAN+rVV10": 961, "rev-vdW-DF2": 940, "PBEsol": 944}, "range_per_cm": [951, 979], "by_field_per_cm": {"normal": 967, "in_plane": 961}, "harmonic_with_D_per_cm": 935, "bond_Å": {"r²SCAN+rVV10": 1.626, "rev-vdW-DF2": 1.64, "PBEsol": 1.637}, "force_constant_eV_per_Å2": 27.0}, {"assignment": "Si–O stretch of OH on Si", "at": "O105 O106 O107", "share_percent": 43, "mixed_with": "bend of OH on Si (36%); motion of the slab's own bonds (17%)", "modes": 3, "harmonic_per_cm": {"r²SCAN+rVV10": 910, "rev-vdW-DF2": 886, "PBEsol": 897}, "range_per_cm": [893, 912], "bond_Å": {"r²SCAN+rVV10": 1.629, "rev-vdW-DF2": 1.644, "PBEsol": 1.64}, "force_constant_eV_per_Å2": 26.6}, {"assignment": "bend of OH on Si", "at": "O104 O105", "share_percent": 38, "mixed_with": "Si–O stretch of OH on Si (36%); motion of the slab's own bonds (15%)", "modes": 1, "harmonic_per_cm": {"r²SCAN+rVV10": 889, "rev-vdW-DF2": 867, "PBEsol": 874}, "normal_intensity_km_per_mol": {"r²SCAN+rVV10": 0.0, "rev-vdW-DF2": 0.2, "PBEsol": 9.8}}, {"assignment": "rock of CH₃ on Si", "at": "C113 C117 C121", "share_percent": 68, "modes": 3, "harmonic_per_cm": {"r²SCAN+rVV10": 856, "rev-vdW-DF2": 839, "PBEsol": 830}, "range_per_cm": [852, 875], "by_field_per_cm": {"normal": 874, "in_plane": 855}}, {"assignment": "rock of CH₃ on Si", "at": "C113 C117 C121", "share_percent": 58, "mixed_with": "antisymmetric Si–C stretch of CH₃ on Si (27%)", "modes": 2, "harmonic_per_cm": {"r²SCAN+rVV10": 763, "rev-vdW-DF2": 748, "PBEsol": 740}, "range_per_cm": [758, 768], "harmonic_with_D_per_cm": 622, "normal_intensity_km_per_mol": {"r²SCAN+rVV10": 0.2, "rev-vdW-DF2": 0.4, "PBEsol": 0.2}}, {"assignment": "rock of CH₃ on Si", "at": "C113 C117 C121", "coupling_percent": 4, "modes": 1, "harmonic_per_cm": {"r²SCAN+rVV10": 665, "rev-vdW-DF2": 659, "PBEsol": 640}, "harmonic_with_D_per_cm": 501, "normal_intensity_km_per_mol": {"r²SCAN+rVV10": 0.0, "rev-vdW-DF2": 0.2, "PBEsol": 0.0}}, {"assignment": "symmetric Si–C stretch of CH₃ on Si", "at": "C113 C117 C121", "share_percent": 72, "mixed_with": "symmetric Si–O stretch of O on two Si (16%)", "coupling_percent": 10, "modes": 1, "harmonic_per_cm": {"r²SCAN+rVV10": 600, "rev-vdW-DF2": 579, "PBEsol": 586}, "harmonic_with_D_per_cm": 545, "bond_Å": {"r²SCAN+rVV10": 1.86, "rev-vdW-DF2": 1.871, "PBEsol": 1.864}, "force_constant_eV_per_Å2": 15.3}], "strongest_left_out_for_their_coupling": ["torsion of OH on Si", "antisymmetric Si–C stretch of CH₃ on Si", "Si–C stretch of CH₃ on Si", "skeletal bend at Si on three C and O"], "agreement": "rev-vdW-DF2's wavenumbers lie a mean 2.6% below r²SCAN+rVV10's, and it agrees on the order of 25 of 25 pairs of bands 20 to 200 cm⁻¹ apart. PBEsol's wavenumbers lie a mean 2.8% below r²SCAN+rVV10's, and it agrees on the order of 25 of 25 pairs of bands 20 to 200 cm⁻¹ apart.", "positions_Å": "Si74 1.16 10.62 11.11; Si81 5.05 12.25 11.53; Si82 1.31 15.45 11.51; Si83 8.73 9.06 11.49; Si84 12.47 5.90 11.50; O98 1.26 11.29 12.57; O104 4.90 11.53 12.97; O105 0.97 14.76 12.94; O106 8.39 8.31 12.90; O107 12.11 5.20 12.92; H108 4.86 10.57 12.97; H109 1.53 14.02 13.22; H110 8.67 7.39 12.99; H111 12.50 4.34 13.11; Si112 1.07 10.85 14.17; C113 1.94 12.16 15.15; H114 2.95 12.33 14.76; H115 1.40 13.11 15.16; H116 2.05 11.86 16.20; C117 -0.76 10.81 14.53; H118 -0.95 10.60 15.59; H119 -1.26 10.04 13.94; H120 -1.23 11.77 14.29; C121 1.83 9.18 14.43; H122 1.31 8.40 13.87; H123 1.79 8.90 15.49; H124 2.88 9.15 14.13"}, "after_the_step": {"moving_atoms": "Al₂Si₅C₉H₂₇O₇", "modes_given": "91 of 150", "bands": [{"assignment": "O–H stretch of weakly hydrogen-bonded OH on Si", "at": "O104 O105 O107", "modes": 3, "harmonic_per_cm": {"r²SCAN+rVV10": 3751, "rev-vdW-DF2": 3614, "PBEsol": 3607}, "range_per_cm": [3747, 3760], "by_field_per_cm": {"normal": 3747, "in_plane": 3752}, "with_anharmonicity_per_cm": 3557, "harmonic_with_D_per_cm": 2732, "bond_Å": {"r²SCAN+rVV10": 0.965, "rev-vdW-DF2": 0.976, "PBEsol": 0.978}, "force_constant_eV_per_Å2": 48.4, "hydrogen_bond": "2.44 Å from H to C or O"}, {"assignment": "O–H stretch of weakly hydrogen-bonded OH on Si", "at": "O106", "modes": 1, "harmonic_per_cm": {"r²SCAN+rVV10": 3712, "rev-vdW-DF2": 3591, "PBEsol": 3523}, "with_anharmonicity_per_cm": 3511, "harmonic_with_D_per_cm": 2703, "bond_Å": {"r²SCAN+rVV10": 0.966, "rev-vdW-DF2": 0.977, "PBEsol": 0.981}, "force_constant_eV_per_Å2": 47.0, "hydrogen_bond": "2.49 Å from H to C"}, {"assignment": "antisymmetric C–H stretch of CH₃ on C", "at": "C134 C136 C154 C156", "modes": 8, "harmonic_per_cm": {"r²SCAN+rVV10": 3103, "rev-vdW-DF2": 3018, "PBEsol": 3036}, "range_per_cm": [3089, 3120], "with_anharmonicity_per_cm": 2975, "harmonic_with_D_per_cm": 2298, "normal_intensity_km_per_mol": {"r²SCAN+rVV10": 18, "rev-vdW-DF2": 19, "PBEsol": 15}, "in_plane_intensity_km_per_mol": {"PBEsol": 72}, "bond_Å": {"r²SCAN+rVV10": 1.093, "rev-vdW-DF2": 1.102, "PBEsol": 1.103}, "force_constant_eV_per_Å2": 30.0}, {"assignment": "antisymmetric C–H stretch of CH₃ on Al", "at": "C126 C146 C150", "modes": 6, "harmonic_per_cm": {"r²SCAN+rVV10": 3070, "rev-vdW-DF2": 2988, "PBEsol": 3015}, "range_per_cm": [3062, 3095], "by_field_per_cm": {"normal": 3079, "in_plane": 3068}, "with_anharmonicity_per_cm": 2941, "harmonic_with_D_per_cm": 2268, "normal_intensity_km_per_mol": {"r²SCAN+rVV10": 16, "rev-vdW-DF2": 10, "PBEsol": 6.4}, "in_plane_intensity_km_per_mol": {"PBEsol": 74}, "bond_Å": {"r²SCAN+rVV10": 1.097, "rev-vdW-DF2": 1.105, "PBEsol": 1.106}, "force_constant_eV_per_Å2": 29.6}, {"assignment": "symmetric C–H stretch of CH₃ on C", "at": "C134 C136 C154 C156", "modes": 4, "harmonic_per_cm": {"r²SCAN+rVV10": 3016, "rev-vdW-DF2": 2940, "PBEsol": 2947}, "range_per_cm": [3011, 3021], "by_field_per_cm": {"normal": 3019, "in_plane": 3014}, "with_anharmonicity_per_cm": 2888, "harmonic_with_D_per_cm": 2168, "normal_intensity_km_per_mol": {"r²SCAN+rVV10": 17, "rev-vdW-DF2": 16, "PBEsol": 9.1}, "in_plane_intensity_km_per_mol": {"PBEsol": 30}, "bond_Å": {"r²SCAN+rVV10": 1.094, "rev-vdW-DF2": 1.102, "PBEsol": 1.104}, "force_constant_eV_per_Å2": 29.8}, {"assignment": "C–H stretch of CH on two C and O", "at": "C135 C155", "modes": 2, "harmonic_per_cm": {"r²SCAN+rVV10": 3015, "rev-vdW-DF2": 2939, "PBEsol": 2943}, "range_per_cm": [2999, 3032], "by_field_per_cm": {"normal": 3019, "in_plane": 3010}, "with_anharmonicity_per_cm": 2884, "harmonic_with_D_per_cm": 2220, "normal_intensity_km_per_mol": {"r²SCAN+rVV10": 9.5, "rev-vdW-DF2": 7.0, "PBEsol": 7.3}, "in_plane_intensity_km_per_mol": {"PBEsol": 1.3}, "bond_Å": {"r²SCAN+rVV10": 1.097, "rev-vdW-DF2": 1.106, "PBEsol": 1.108}, "force_constant_eV_per_Å2": 28.7}, {"assignment": "symmetric C–H stretch of CH₃ on Al", "at": "C126 C146 C150", "modes": 3, "harmonic_per_cm": {"r²SCAN+rVV10": 2985, "rev-vdW-DF2": 2908, "PBEsol": 2923}, "range_per_cm": [2979, 2991], "by_field_per_cm": {"normal": 2990, "in_plane": 2983}, "with_anharmonicity_per_cm": 2856, "harmonic_with_D_per_cm": 2144, "normal_intensity_km_per_mol": {"r²SCAN+rVV10": 9.9, "rev-vdW-DF2": 9.1, "PBEsol": 7.6}, "in_plane_intensity_km_per_mol": {"PBEsol": 34}, "bond_Å": {"r²SCAN+rVV10": 1.097, "rev-vdW-DF2": 1.105, "PBEsol": 1.106}, "force_constant_eV_per_Å2": 29.4}, {"assignment": "antisymmetric deformation of CH₃ on C", "at": "C134 C136 C154 C156", "modes": 8, "harmonic_per_cm": {"r²SCAN+rVV10": 1488, "rev-vdW-DF2": 1445, "PBEsol": 1423}, "range_per_cm": [1468, 1497], "harmonic_with_D_per_cm": 1071, "normal_intensity_km_per_mol": {"r²SCAN+rVV10": 12, "rev-vdW-DF2": 11, "PBEsol": 14}, "in_plane_intensity_km_per_mol": {"PBEsol": 29}}, {"assignment": "antisymmetric deformation of CH₃ on Al", "at": "C126 C146 C150", "modes": 6, "harmonic_per_cm": {"r²SCAN+rVV10": 1449, "rev-vdW-DF2": 1410, "PBEsol": 1385}, "range_per_cm": [1435, 1457], "harmonic_with_D_per_cm": 1046, "normal_intensity_km_per_mol": {"r²SCAN+rVV10": 2.6, "rev-vdW-DF2": 2.5, "PBEsol": 3.4}, "in_plane_intensity_km_per_mol": {"PBEsol": 13}}, {"assignment": "umbrella of CH₃ on C", "at": "C134 C136 C154 C156", "share_percent": 71, "mixed_with": "bend of CH on two C and O (19%)", "modes": 5, "harmonic_per_cm": {"r²SCAN+rVV10": 1396, "rev-vdW-DF2": 1360, "PBEsol": 1339}, "range_per_cm": [1375, 1405], "normal_intensity_km_per_mol": {"r²SCAN+rVV10": 21, "rev-vdW-DF2": 18, "PBEsol": 21}, "in_plane_intensity_km_per_mol": {"PBEsol": 99}}, {"assignment": "bend of CH on two C and O", "at": "C135 C155", "share_percent": 68, "mixed_with": "umbrella of CH₃ on C (15%)", "modes": 3, "harmonic_per_cm": {"r²SCAN+rVV10": 1369, "rev-vdW-DF2": 1327, "PBEsol": 1310}, "range_per_cm": [1349, 1385], "normal_intensity_km_per_mol": {"r²SCAN+rVV10": 2.9, "rev-vdW-DF2": 4.2, "PBEsol": 2.2}, "in_plane_intensity_km_per_mol": {"PBEsol": 6.7}}, {"assignment": "umbrella of CH₃ on Al", "at": "C126 C146 C150", "modes": 3, "harmonic_per_cm": {"r²SCAN+rVV10": 1202, "rev-vdW-DF2": 1180, "PBEsol": 1146}, "range_per_cm": [1187, 1219], "by_field_per_cm": {"normal": 1208, "in_plane": 1199}, "harmonic_with_D_per_cm": 950, "normal_intensity_km_per_mol": {"r²SCAN+rVV10": 63, "rev-vdW-DF2": 53, "PBEsol": 110}, "in_plane_intensity_km_per_mol": {"PBEsol": 100}}, {"assignment": "rock of CH₃ on C", "at": "C134 C136 C154 C156", "share_percent": 62, "modes": 2, "harmonic_per_cm": {"r²SCAN+rVV10": 1194, "rev-vdW-DF2": 1160, "PBEsol": 1150}, "harmonic_with_D_per_cm": 1016}, {"assignment": "C–C stretch of CH₃ on C", "at": "C134 C136 C154 C156", "share_percent": 48, "mixed_with": "rock of CH₃ on C (25%)", "modes": 2, "harmonic_per_cm": {"r²SCAN+rVV10": 1163, "rev-vdW-DF2": 1131, "PBEsol": 1136}, "range_per_cm": [1159, 1167], "by_field_per_cm": {"normal": 1160, "in_plane": 1165}, "bond_Å": {"r²SCAN+rVV10": 1.514, "rev-vdW-DF2": 1.52, "PBEsol": 1.514}, "force_constant_eV_per_Å2": 19.0}, {"assignment": "rock of CH₃ on C", "at": "C134 C136 C154 C156", "share_percent": 37, "mixed_with": "Si–O stretch of O on Al and Si (22%)", "modes": 3, "harmonic_per_cm": {"r²SCAN+rVV10": 1132, "rev-vdW-DF2": 1098, "PBEsol": 1097}, "range_per_cm": [1125, 1153]}, {"assignment": "O–C stretch of CH on two C and O", "at": "C135 C155", "share_percent": 46, "mixed_with": "rock of CH₃ on C (18%)", "modes": 1, "harmonic_per_cm": {"r²SCAN+rVV10": 1015, "rev-vdW-DF2": 980, "PBEsol": 988}, "in_plane_intensity_km_per_mol": {"PBEsol": 1.0}, "bond_Å": {"r²SCAN+rVV10": 1.45, "rev-vdW-DF2": 1.457, "PBEsol": 1.448}, "force_constant_eV_per_Å2": 15.0}, {"assignment": "O–C stretch of CH on two C and O", "at": "C135 C155", "share_percent": 30, "mixed_with": "Si–O stretch of OH on Si (24%)", "modes": 1, "harmonic_per_cm": {"r²SCAN+rVV10": 966, "rev-vdW-DF2": 937, "PBEsol": 953}, "bond_Å": {"r²SCAN+rVV10": 1.451, "rev-vdW-DF2": 1.458, "PBEsol": 1.448}, "force_constant_eV_per_Å2": 15.0}, {"assignment": "bend of OH on Si", "at": "O107", "share_percent": 43, "mixed_with": "Si–O stretch of OH on Si (35%); motion of the slab's own bonds (21%)", "modes": 1, "harmonic_per_cm": {"r²SCAN+rVV10": 962, "rev-vdW-DF2": 950, "PBEsol": 950}, "normal_intensity_km_per_mol": {"r²SCAN+rVV10": 0.0, "rev-vdW-DF2": 12, "PBEsol": 2.8}}, {"assignment": "rock of CH₃ on C", "at": "C134 C136 C154 C156", "share_percent": 72, "mixed_with": "C–C stretch of CH₃ on C (15%)", "modes": 4, "harmonic_per_cm": {"r²SCAN+rVV10": 934, "rev-vdW-DF2": 909, "PBEsol": 898}, "range_per_cm": [929, 943], "harmonic_with_D_per_cm": 714}, {"assignment": "Si–O stretch of OH on Si", "at": "O104 O105 O106 O107", "share_percent": 45, "mixed_with": "bend of OH on Si (28%); motion of the slab's own bonds (18%)", "modes": 6, "harmonic_per_cm": {"r²SCAN+rVV10": 920, "rev-vdW-DF2": 894, "PBEsol": 907}, "range_per_cm": [894, 970], "by_field_per_cm": {"normal": 914, "in_plane": 925}, "bond_Å": {"r²SCAN+rVV10": 1.627, "rev-vdW-DF2": 1.642, "PBEsol": 1.638}, "force_constant_eV_per_Å2": 26.7}, {"assignment": "bend of OH on Si", "at": "O104 O105", "share_percent": 41, "mixed_with": "Si–O stretch of OH on Si (38%); motion of the slab's own bonds (16%)", "modes": 1, "harmonic_per_cm": {"r²SCAN+rVV10": 887, "rev-vdW-DF2": 865, "PBEsol": 869}}, {"assignment": "C–C stretch of CH₃ on C", "at": "C134 C136 C154 C156", "share_percent": 63, "modes": 2, "harmonic_per_cm": {"r²SCAN+rVV10": 852, "rev-vdW-DF2": 828, "PBEsol": 839}, "range_per_cm": [852, 870], "harmonic_with_D_per_cm": 738, "bond_Å": {"r²SCAN+rVV10": 1.514, "rev-vdW-DF2": 1.52, "PBEsol": 1.514}, "force_constant_eV_per_Å2": 19.0}, {"assignment": "rock of CH₃ on Al", "at": "C126 C146 C150", "share_percent": 48, "coupling_percent": 6, "modes": 3, "harmonic_per_cm": {"r²SCAN+rVV10": 734, "rev-vdW-DF2": 717, "PBEsol": 714}, "range_per_cm": [717, 751], "by_field_per_cm": {"normal": 747, "in_plane": 730}}, {"assignment": "Al–C stretch of CH₃ on Al", "at": "C126", "share_percent": 33, "mixed_with": "antisymmetric Al–O stretch of O on two Al and C (20%)", "coupling_percent": 7, "modes": 1, "harmonic_per_cm": {"r²SCAN+rVV10": 709, "rev-vdW-DF2": 688, "PBEsol": 689}, "harmonic_with_D_per_cm": 666, "normal_intensity_km_per_mol": {"r²SCAN+rVV10": 0.6, "rev-vdW-DF2": 1.8, "PBEsol": 1.5}, "bond_Å": {"r²SCAN+rVV10": 1.949, "rev-vdW-DF2": 1.96, "PBEsol": 1.954}, "force_constant_eV_per_Å2": 12.5}, {"assignment": "rock of CH₃ on Al", "at": "C126 C146 C150", "share_percent": 42, "mixed_with": "motion of the slab's own bonds (11%); antisymmetric Al–O stretch of O on two Al and C (8%)", "coupling_percent": 17, "modes": 6, "harmonic_per_cm": {"r²SCAN+rVV10": 653, "rev-vdW-DF2": 629, "PBEsol": 633}, "range_per_cm": [600, 666], "by_field_per_cm": {"normal": 612, "in_plane": 656}, "harmonic_with_D_per_cm": 539}, {"assignment": "rock of CH₃ on C", "at": "C154", "share_percent": 28, "modes": 1, "harmonic_per_cm": {"r²SCAN+rVV10": 516, "rev-vdW-DF2": 496, "PBEsol": 498}, "harmonic_with_D_per_cm": 446, "normal_intensity_km_per_mol": {"r²SCAN+rVV10": 0.4, "rev-vdW-DF2": 0.6, "PBEsol": 0.5}}, {"assignment": "Al–O stretch of O on two Al and C", "at": "O137", "share_percent": 35, "mixed_with": "rock of CH₃ on C (17%); skeletal bend at Al on C and three O (15%)", "modes": 1, "harmonic_per_cm": {"r²SCAN+rVV10": 484, "rev-vdW-DF2": 462, "PBEsol": 472}, "harmonic_with_D_per_cm": 426, "normal_intensity_km_per_mol": {"r²SCAN+rVV10": 0.1, "rev-vdW-DF2": 0.2, "PBEsol": 0.3}, "bond_Å": {"r²SCAN+rVV10": 1.852, "rev-vdW-DF2": 1.873, "PBEsol": 1.867}, "force_constant_eV_per_Å2": 8.0}, {"assignment": "rock of CH₃ on C", "at": "C134 C136 C154 C156", "share_percent": 24, "mixed_with": "skeletal bend at O on two Al and C (17%); skeletal bend at Al on C and three O (17%)", "coupling_percent": 6, "modes": 3, "harmonic_per_cm": {"r²SCAN+rVV10": 433, "rev-vdW-DF2": 418, "PBEsol": 407}, "range_per_cm": [423, 453], "by_field_per_cm": {"normal": 425, "in_plane": 443}, "harmonic_with_D_per_cm": 383}, {"assignment": "skeletal bend at Al on C and three O", "at": "Al125", "share_percent": 38, "mixed_with": "rock of CH₃ on C (16%)", "coupling_percent": 7, "modes": 1, "harmonic_per_cm": {"r²SCAN+rVV10": 340, "rev-vdW-DF2": 333, "PBEsol": 321}, "harmonic_with_D_per_cm": 293, "normal_intensity_km_per_mol": {"r²SCAN+rVV10": 0.0, "rev-vdW-DF2": 0.0, "PBEsol": 0.0}}], "strongest_left_out_for_their_coupling": ["torsion of OH on Si", "antisymmetric Al–C stretch of CH₃ on Al", "skeletal bend at Al on C and three O", "symmetric Al–C stretch of CH₃ on Al"], "agreement": "rev-vdW-DF2's wavenumbers lie a mean 2.9% below r²SCAN+rVV10's, and it agrees on the order of 70 of 70 pairs of bands 20 to 200 cm⁻¹ apart. PBEsol's wavenumbers lie a mean 3.1% below r²SCAN+rVV10's, and it agrees on the order of 70 of 70 pairs of bands 20 to 200 cm⁻¹ apart."}, "difference_spectrum": {"about": "r²SCAN+rVV10's harmonic spectrum of the moving groups alone, after the step less before, for a field along the normal, with Gaussian lines 20 cm⁻¹ wide at half height. These are its largest peaks above 1050 cm⁻¹ that come from the bands given, each as the km/mol of one line of the same height. A band that only shifts makes a loss beside a gain, though one of the two can be too low or too weak to be listed. Gases aren't included. Nor are any groups that were held, whose intensities can change by as much or more, as an adsorbate screens or turns them.", "peaks": [{"per_cm": 3782, "mostly": "O–H stretch of OH on Si"}, {"per_cm": 3747, "mostly": "O–H stretch of weakly hydrogen-bonded OH on Si"}, {"per_cm": 3712, "mostly": "O–H stretch of weakly hydrogen-bonded OH on Si"}, {"per_cm": 3022, "gain": 16, "mostly": "symmetric C–H stretch of CH₃ on C"}, {"per_cm": 2992, "mostly": "symmetric C–H stretch of CH₃ on Al"}, {"per_cm": 1390, "gain": 16, "mostly": "umbrella of CH₃ on C"}, {"per_cm": 1274, "loss": 16, "mostly": "umbrella of CH₃ on Si"}, {"per_cm": 1213, "gain": 44, "mostly": "umbrella of CH₃ on Al"}, {"per_cm": 1191, "gain": 17, "mostly": "umbrella of CH₃ on Al"}, {"per_cm": 1154, "mostly": "rock of CH₃ on C"}, {"per_cm": 1129, "mostly": "rock of CH₃ on C"}, {"per_cm": 1085, "mostly": "antisymmetric Si–O stretch of O on two Si"}], "held_groups": "By PBEsol's forces in fields of ±0.1 V/Å, and with each bond as a local mode, the held bonds' stretches' summed normal intensity goes from 30 to 30 km/mol for 3 O–H."}, "run_times": ["r²SCAN+rVV10 relaxation in VASP, after a rough warm-up in PBEsol, 2 runs (124 to 147 atoms): 1,143 to 1,266 s each on 32 vCPUs (AMD EPYC).", "r²SCAN+rVV10 force constants and dipole derivatives by finite differences in VASP, after a rough warm-up in PBEsol, 34 runs (124 to 147 atoms): 1,273 to 8,263 s each on 32 vCPUs (AMD EPYC, Intel Xeon).", "rev-vdW-DF2 relaxation in VASP, after a rough warm-up in PBEsol, 2 runs (124 to 147 atoms): 1,620 to 2,218 s each on 16 vCPUs (AMD EPYC).", "rev-vdW-DF2 force constants and dipole derivatives by finite differences in VASP, after a rough warm-up in PBEsol, 26 runs (124 to 147 atoms): 945 to 7,337 s each on 16 vCPUs (AMD EPYC, Intel Xeon).", "PBEsol relaxation in VASP, after a rough warm-up in PBEsol, 2 runs (124 to 147 atoms): 1,532 to 2,433 s each on 16 vCPUs (AMD EPYC).", "PBEsol force constants and dipole derivatives by finite differences in VASP, after a rough warm-up in PBEsol, 26 runs (124 to 147 atoms): 412 to 4,988 s each on 16 vCPUs (AMD EPYC, Intel Xeon).", "PBEsol Born charges by perturbation theory in VASP, after a rough warm-up in PBEsol, 2 runs (124 to 147 atoms): 3,126 to 5,008 s each on 16 vCPUs (AMD EPYC, Intel Xeon).", "PBEsol forces in two fields along the normal in VASP, after a rough warm-up in PBEsol, 2 runs (124 to 147 atoms): 406 to 479 s each on 16 vCPUs (AMD EPYC)."]}